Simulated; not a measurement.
{"formula": "AcHS", "space_group": "P6_3/mmc", "property": "band gap", "method": {"name": "HSE06, without phonons or spin–orbit coupling, but for the values that name the coupling", "program": "dft", "known_error": "In our tests on 150 semiconductors to which it gave 1 to 4 eV, HSE06 missed the measured gap by 0.3 eV on average, and was up to about 1 eV too narrow in ionic ones."}, "notes": ["The change that spin–orbit coupling makes to the gap is from HSE06 made self-consistent with it.", "In our tests on 16 gaps under 4 eV, HSE06 with the coupling was 0.2 eV narrower than measured on average, and it can be 1 eV narrower in an ionic crystal."], "structure": {"cell": {"a": 4.233, "c": 7.865}, "sites": [["Ac", "2c", "1/3", "2/3", 0.25], ["H", "2d", "1/3", "2/3", 0.75], ["S", "2a", 0, 0, 0]], "relaxed_in": "r²SCAN", "starting_structure": "a calculated one from the Alexandria database"}, "values": {"band_gap_eV": 3.4, "gap_type": "indirect", "valence_top_at": "M", "conduction_bottom_at": "Γ", "least_direct_gap_eV": 3.56, "least_direct_gap_at": "Γ", "band_gap_with_spin_orbit_eV": 3.3, "least_direct_gap_with_spin_orbit_eV": 3.56}, "ground_state": {"method": "r²SCAN", "program": "dft", "energy_above_hull_meV_per_atom": 0, "band_gap_eV": 2.91, "band_gap_with_spin_orbit_eV": 2.83, "magnetic_order": "none"}, "run_times": {"this_property": ["HSE06 single point with band energies (6 atoms, 108 k-points, bands at 4 k-points): 13 s on 16 vCPUs (AMD EPYC).", "HSE06 single point (6 atoms, 48 k-points): 5 s on 16 vCPUs (AMD EPYC).", "HSE06+SOC single point (6 atoms, 48 k-points): 1.9 min on 16 vCPUs (AMD EPYC).", "Together these used 35 vCPU-minutes."]}}